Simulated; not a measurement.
{"formula": "Y8GeSi3Se4", "space_group": "R-3m", "property": "plasma frequency and Fermi velocity", "method": {"name": "r²SCAN", "program": "The DFT code and BoltzTraP2 26.3.1", "known_error": "In our tests on 28 metals, its plasma frequencies missed the measured ones by 13% in the median and were mostly too high, most of all in the magnets Fe and FeSn, at 1.7 and 2.6 times the measured."}, "notes": ["The sums over the Fermi surface are at 300 K, without spin–orbit coupling. The plasma frequency is Drude's, unscreened. All electrons are taken to have one mean free path λ, which isn't calculated. Correlations that make electrons heavier are left out."], "caution": "Some of these results are doubtful; see the notes after them.", "structure": {"cell": {"a": 8.237, "c": 20.402}, "sites": [["Y", "6c", 0, 0, 0.2551], ["Y", "18h", 0.1664, 0.8336, 0.5884], ["Ge", "3a", 0, 0, 0], ["Si", "9e", 0.5, 0, 0], ["Se", "3b", 0, 0, 0.5], ["Se", "9d", 0.5, 0, 0.5]], "relaxed_in": "r²SCAN", "starting_structure": "a calculated one from the Alexandria database"}, "values": {"plasma_frequency_eV": 1.93, "rms_fermi_velocity_1e5_m_per_s": 5.09, "resistivity_times_mean_free_path_1e-16_ohm_m2": 72.0, "lowest_plasma_frequency_eV": 1.72, "highest_plasma_frequency_eV": 2.02, "resistivity_times_mean_free_path_along_best_axis_1e-16_ohm_m2": 66.0, "resistivity_times_mean_free_path_along_worst_axis_1e-16_ohm_m2": 87.9}, "ground_state": {"method": "r²SCAN", "program": "dft", "energy_above_hull_meV_per_atom": 25, "magnetic_order": "none"}, "notes_on_the_results": {"notes": ["The plasma frequency is 2.02 eV in the ab plane and 1.72 along c, with a root mean square of 1.93. On their own k-mesh, these sums have 0.14 states per eV and atom at the Fermi level.", "The resistivity times λ is 66.0 × 10⁻¹⁶ Ω m² in the ab plane and 87.9 along c, with a harmonic mean of 72.0.", "These figures aren't quite converged: between the two densest k-meshes that were used, the lowest, the middle and the highest plasma frequency differ by 0.06, 0.10 and 0.10 eV, and their root mean square by 5%.", "A check of the slopes at some points suggests that the interpolation makes the plasma frequency about 4% too low."]}, "run_times": {"this_property": ["r²SCAN single point with band energies, 20 runs (16 atoms, 5×5×5 k-mesh): from 10 s (bands at 32 k-points) to 95 s (bands at 1,446 k-points) on 16 vCPUs (AMD EPYC), summing to 19 min.", "BoltzTraP2, band interpolation and Boltzmann transport, 6 runs (16 atoms, 9 bands): from 4 s (32 irreducible k-points) to 66 s (3,009 irreducible k-points) on 4 vCPUs (AMD EPYC), summing to 90 s.", "BoltzTraP2, band interpolation and Boltzmann transport (16 atoms, 9 bands, 8,672 irreducible k-points): 4.5 min on 32 vCPUs (Intel Xeon).", "Together these used 7.5 vCPU-hours."]}}